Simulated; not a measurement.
{"formula": "B6P", "space_group": "R-3m", "property": "sound speeds, the Debye temperature, and rough estimates of the thermal conductivity", "method": {"name": "Christoffel's equation for sound, starting from the crystal as relaxed in MS2", "program": "VASP 6.6.1", "run_in": "MS2", "by_quantity": ["Debye temperature, longitudinal speed of sound, transverse speed of sound: MS2, from the elastic constants"], "in_general": "The elastic constants, from strained cells in the ground state's own method, give the speeds and the Debye temperature. Cahill's model gives the conductivity of a glass, and Slack's formula a rough one for the crystal, with no scattering calculated and the anharmonicity guessed from Poisson's ratio. In our test on 51 measured crystals, with r²SCAN's elastic constants, Slack's was typically off by a factor of 2.6, either way. The ground state's own program gives the stresses. Our own scripts fit the elastic constants to them, and apply the published formulas."}, "values": {"longitudinal_sound_speed_of_a_polycrystal_in_km/s": 13.68, "shear_sound_speed_of_a_polycrystal_in_km/s": 8.9, "Debye_mean_of_the_sound_speeds_in_km/s": 9.76, "highest_sound_speed_in_any_direction_in_km/s": 14.01, "lowest_sound_speed_in_any_direction_in_km/s": 8.67, "acoustic_impedance_of_a_polycrystal_in_MRayl": 36.0, "Debye_temperature_from_the_elastic_constants_in_K": 1416, "least_lattice_thermal_conductivity_at_300_K_by_Cahill's_model_in_W/(m_K)": 1.8, "lattice_thermal_conductivity_at_300_K_by_Slack's_formula_in_W/(m_K)": 137.7}, "structure": {"cell": {"a": 5.959, "c": 11.793}, "sites": [["B", "18h", 0.1045, 0.8955, 0.3824], ["B", "18h", 0.1556, 0.8444, 0.5285], ["P", "6c", 0, 0, 0.0948]], "relaxed_in": "MS2", "starting_structure": "a calculated one from the Materials Project"}, "notes_on_the_results": {"notes": ["Sound, from the elastic constants by VASP's MS2: in a polycrystal 13.68 km/s lengthwise and 8.90 in shear, from a bulk modulus of 215 GPa, a shear modulus of 209 GPa and a density of 2.63 g/cm³. Its acoustic impedance is 36.0 MRayl.", "The three waves' speeds in km/s are 13.95, 9.13 and 8.83 along a; 12.86, 9.02 and 9.02 along c. Over all directions they range from 8.67 to 14.01.", "Debye temperature: 1416 K, from a mean speed of 9.76 km/s, which is over the single crystal's directions and weights the slowest waves most.", "Cahill's model gives 1.80 W/(m K) at 300 K for the conductivity that its lattice would have as a glass, which is roughly the least that it could have.", "Slack's formula gives 140 W/(m K) at 300 K, for 14 atoms in the primitive cell and a Grüneisen parameter of 1.06, which is only guessed from Poisson's ratio, 0.13. No scattering of phonons was calculated."]}, "run_times": {"this_calculation": ["The learned potential PET-OMat, finite-difference Hessian to precondition DFT's relaxation, 4 runs (14 atoms): 15 to 16 s each on 4 vCPUs (AMD EPYC), summing to 62 s.", "VASP, MS2 relaxation in a fixed cell for the elastic constants, 4 runs (14 atoms, 175 k-points, 3 steps): 60 s to 2.0 min each on 16 vCPUs (AMD EPYC), summing to 5.5 min.", "Together these used 92 vCPU-minutes."]}}